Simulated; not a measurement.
{"formula": "Sr2FeNbO6", "space_group": "P2_1/c", "property": "infrared spectrum", "method": {"name": "r²SCAN+U (U = 2.5 eV on Fe), from the harmonic vibrations at Γ and the Born charges, with those charges from Berry phases, and with the electronic permittivity in HSE06", "program": "dft", "known_error": "In our tests of r²SCAN on 200 measured infrared and Raman lines of 41 crystals, half of the frequencies were within 1.6% and nine in ten within 7%, soft ones worst, but no intensity was compared with a measurement; none of those tests was on a magnet."}, "notes": ["In our tests HSE06's electronic permittivity was 5% below the measured one in MnO, and 7 to 25% below PBEsol+U's in four oxides.", "By symmetry, the optical modes are 12Ag + 12Bg, seen in Raman spectra alone; and 17Au + 16Bu, seen in infrared spectra alone.", "Only a few kinds of bond are examined in naming a mode's motion, so it may also stretch others.", "The lines are at their harmonic, transverse frequencies. Stability away from Γ wasn't calculated. Intensities are areas, averaged over directions and for a mole of the formula as it's written. A relative one has the largest as 100, and is null where symmetry forbids the line. Brackets give the direction of the field that is absorbed. Only the main shares of the kinetic energy are given.", "The remaining notes are on the crystal's structure and ground state.", "In our tests on oxides, the gap in r²SCAN with a U missed measured ones by 0.5 eV on average, and was about as often too wide as too narrow.", "r²SCAN+U can choose the wrong magnetic order, or give one to a crystal that really has none."], "caution": "Some of these results are doubtful; see the notes after them.", "structure": {"cell": {"a": 5.633, "b": 5.612, "c": 9.724, "beta": 125.4}, "sites": [["Sr", "4e", 0.2472, 0.0096, 0.7497], ["Fe", "2a", 0, 0, 0], ["Nb", "2d", 0.5, 0, 0.5], ["O", "4e", 0.2128, 0.2334, 0.4747], ["O", "4e", 0.2415, 0.7374, 0.4746], ["O", "4e", 0.3012, 0.0036, 0.2523]], "relaxed_in": "r²SCAN+U (U = 2.5 eV on Fe)", "starting_structure": "a calculated one from the Alexandria database"}, "values": {"infrared_active_lines": 33, "strongest_line_cm-1": 213, "its_intensity_km_per_mol": 2675, "total_intensity_km_per_mol": 14616, "highest_polar_longitudinal_frequency_cm-1": 761, "lines": [{"frequency_cm-1": 48, "symmetry": "Ag", "relative_intensity": null, "raman_active": true, "kinetic_energy": "O 60%, Sr 40%"}, {"frequency_cm-1": 58, "symmetry": "Bg", "relative_intensity": null, "raman_active": true, "kinetic_energy": "O 95%"}, {"frequency_cm-1": 73, "symmetry": "Bg", "relative_intensity": null, "raman_active": true, "kinetic_energy": "O 97%"}, {"frequency_cm-1": 93, "symmetry": "Au (∥ b)", "relative_intensity": 0, "raman_active": false, "kinetic_energy": "Sr 81%"}, {"frequency_cm-1": 95, "symmetry": "Bu (⊥ b)", "relative_intensity": 0, "raman_active": false, "kinetic_energy": "Sr 80%, Nb 17%"}, {"frequency_cm-1": 108, "symmetry": "Au (∥ b)", "relative_intensity": 3, "raman_active": false, "kinetic_energy": "Sr 77%, Nb 19%"}, {"frequency_cm-1": 113, "symmetry": "Ag", "relative_intensity": null, "raman_active": true, "kinetic_energy": "Sr 61%, O 39%"}, {"frequency_cm-1": 117, "symmetry": "Bg", "relative_intensity": null, "raman_active": true, "kinetic_energy": "Sr 99%"}, {"frequency_cm-1": 131, "symmetry": "Au (∥ b)", "relative_intensity": 31, "raman_active": false, "kinetic_energy": "Sr 48%, O 36%"}, {"frequency_cm-1": 136, "symmetry": "Bg", "relative_intensity": null, "raman_active": true, "kinetic_energy": "Sr 95%"}, {"frequency_cm-1": 136, "symmetry": "Ag", "relative_intensity": null, "raman_active": true, "kinetic_energy": "Sr 99%"}, {"frequency_cm-1": 137, "symmetry": "Bu (⊥ b)", "relative_intensity": 17, "raman_active": false, "kinetic_energy": "O 35%, Sr 29%, Fe 18%"}, {"frequency_cm-1": 143, "symmetry": "Bu (⊥ b)", "relative_intensity": 14, "raman_active": false, "kinetic_energy": "Sr 35%, Fe 22%, O 22%"}, {"frequency_cm-1": 147, "symmetry": "Au (∥ b)", "relative_intensity": 1, "raman_active": false, "kinetic_energy": "Fe 36%, Sr 28%, Nb 20%"}, {"frequency_cm-1": 153, "symmetry": "Ag", "relative_intensity": null, "raman_active": true, "kinetic_energy": "Sr 86%"}, {"frequency_cm-1": 155, "symmetry": "Au (∥ b)", "relative_intensity": 0, "raman_active": false, "kinetic_energy": "Nb 49%, Fe 47%"}, {"frequency_cm-1": 160, "symmetry": "Bu (⊥ b)", "relative_intensity": 15, "raman_active": false, "kinetic_energy": "Sr 56%, O 24%"}, {"frequency_cm-1": 166, "symmetry": "Bg", "relative_intensity": null, "raman_active": true, "kinetic_energy": "Sr 94%"}, {"frequency_cm-1": 183, "symmetry": "Ag", "relative_intensity": null, "raman_active": true, "kinetic_energy": "O 88%"}, {"frequency_cm-1": 205, "symmetry": "Bu (⊥ b)", "relative_intensity": 90, "raman_active": false, "kinetic_energy": "Fe 43%, O 38%, Nb 16%"}, {"frequency_cm-1": 206, "symmetry": "Au (∥ b)", "relative_intensity": 79, "raman_active": false, "kinetic_energy": "Fe 42%, O 36%, Nb 16%"}, {"frequency_cm-1": 213, "symmetry": "Bu (⊥ b)", "relative_intensity": 100, "raman_active": false, "kinetic_energy": "O 46%, Fe 40%"}, {"frequency_cm-1": 223, "symmetry": "Bu (⊥ b)", "relative_intensity": 2, "raman_active": false, "kinetic_energy": "O 63%, Fe 35%"}, {"frequency_cm-1": 227, "symmetry": "Au (∥ b)", "relative_intensity": 0, "raman_active": false, "kinetic_energy": "O 80%, Fe 18%"}, {"frequency_cm-1": 230, "symmetry": "Au (∥ b)", "relative_intensity": 1, "raman_active": false, "kinetic_energy": "O 80%"}, {"frequency_cm-1": 235, "symmetry": "Bu (⊥ b)", "relative_intensity": 3, "raman_active": false, "kinetic_energy": "O 84%"}, {"frequency_cm-1": 247, "symmetry": "Au (∥ b)", "relative_intensity": 4, "raman_active": false, "kinetic_energy": "O 53%, Fe 28%, Nb 18%"}, {"frequency_cm-1": 254, "symmetry": "Au (∥ b)", "relative_intensity": 3, "raman_active": false, "kinetic_energy": "O 90%"}, {"frequency_cm-1": 269, "symmetry": "Ag", "relative_intensity": null, "raman_active": true, "kinetic_energy": "O 100%"}, {"frequency_cm-1": 276, "symmetry": "Bu (⊥ b)", "relative_intensity": 4, "raman_active": false, "kinetic_energy": "O 97%"}, {"frequency_cm-1": 282, "symmetry": "Au (∥ b)", "relative_intensity": 0, "raman_active": false, "kinetic_energy": "O 59%, Nb 20%"}, {"frequency_cm-1": 295, "symmetry": "Bg", "relative_intensity": null, "raman_active": true, "kinetic_energy": "O 97%"}, {"frequency_cm-1": 299, "symmetry": "Bu (⊥ b)", "relative_intensity": 0, "raman_active": false, "kinetic_energy": "O 93%"}, {"frequency_cm-1": 333, "symmetry": "Ag", "relative_intensity": null, "raman_active": true, "kinetic_energy": "O 100%"}, {"frequency_cm-1": 335, "symmetry": "Au (∥ b)", "relative_intensity": 3, "raman_active": false, "kinetic_energy": "Nb 52%, Fe 41%"}, {"frequency_cm-1": 340, "symmetry": "Bu (⊥ b)", "relative_intensity": 8, "raman_active": false, "kinetic_energy": "Nb 51%, Fe 40%"}, {"frequency_cm-1": 342, "symmetry": "Bu (⊥ b)", "relative_intensity": 9, "raman_active": false, "kinetic_energy": "Nb 50%, Fe 39%"}, {"frequency_cm-1": 355, "symmetry": "Bg", "relative_intensity": null, "raman_active": true, "kinetic_energy": "O 99%"}, {"frequency_cm-1": 392, "symmetry": "Bu (⊥ b)", "relative_intensity": 0, "raman_active": false, "kinetic_energy": "O 41%, Nb 29%, Fe 23%"}, {"frequency_cm-1": 405, "symmetry": "Au (∥ b)", "relative_intensity": 0, "raman_active": false, "kinetic_energy": "O 51%, Nb 25%, Fe 20%"}, {"frequency_cm-1": 416, "symmetry": "Bg", "relative_intensity": null, "raman_active": true, "kinetic_energy": "O 99%"}, {"frequency_cm-1": 425, "symmetry": "Ag", "relative_intensity": null, "raman_active": true, "kinetic_energy": "O 100%"}, {"frequency_cm-1": 432, "symmetry": "Ag", "relative_intensity": null, "raman_active": true, "kinetic_energy": "O 100%"}, {"frequency_cm-1": 450, "symmetry": "Au (∥ b)", "relative_intensity": 0, "raman_active": false, "kinetic_energy": "O 79%", "motion": "stretches Fe–O"}, {"frequency_cm-1": 456, "symmetry": "Bg", "relative_intensity": null, "raman_active": true, "kinetic_energy": "O 100%"}, {"frequency_cm-1": 522, "symmetry": "Bg", "relative_intensity": null, "raman_active": true, "kinetic_energy": "O 100%", "motion": "stretches Nb–O and Fe–O"}, {"frequency_cm-1": 524, "symmetry": "Ag", "relative_intensity": null, "raman_active": true, "kinetic_energy": "O 100%", "motion": "stretches Nb–O and Fe–O"}, {"frequency_cm-1": 533, "symmetry": "Ag", "relative_intensity": null, "raman_active": true, "kinetic_energy": "O 100%", "motion": "stretches Nb–O and Fe–O"}, {"frequency_cm-1": 534, "symmetry": "Bu (⊥ b)", "relative_intensity": 0, "raman_active": false, "kinetic_energy": "O 95%", "motion": "stretches Nb–O and Fe–O"}, {"frequency_cm-1": 541, "symmetry": "Au (∥ b)", "relative_intensity": 0, "raman_active": false, "kinetic_energy": "O 85%", "motion": "stretches Nb–O"}, {"frequency_cm-1": 549, "symmetry": "Au (∥ b)", "relative_intensity": 4, "raman_active": false, "kinetic_energy": "O 93%", "motion": "stretches Nb–O"}, {"frequency_cm-1": 550, "symmetry": "Au (∥ b)", "relative_intensity": 50, "raman_active": false, "kinetic_energy": "O 97%", "motion": "stretches Nb–O and Fe–O"}, {"frequency_cm-1": 554, "symmetry": "Bu (⊥ b)", "relative_intensity": 53, "raman_active": false, "kinetic_energy": "O 97%", "motion": "stretches Nb–O and Fe–O"}, {"frequency_cm-1": 564, "symmetry": "Bu (⊥ b)", "relative_intensity": 50, "raman_active": false, "kinetic_energy": "O 98%", "motion": "stretches Nb–O and Fe–O"}, {"frequency_cm-1": 731, "symmetry": "Bg", "relative_intensity": null, "raman_active": true, "kinetic_energy": "O 99%", "motion": "stretches Nb–O and Fe–O"}, {"frequency_cm-1": 787, "symmetry": "Bg", "relative_intensity": null, "raman_active": true, "kinetic_energy": "O 100%", "motion": "stretches Nb–O and Fe–O"}, {"frequency_cm-1": 817, "symmetry": "Ag", "relative_intensity": null, "raman_active": true, "kinetic_energy": "O 100%", "motion": "stretches Nb–O and Fe–O"}]}, "ground_state": {"method": "r²SCAN+U", "program": "dft", "energy_above_hull_meV_per_atom": 0, "magnetic_order": "antiferromagnetic"}, "notes_on_the_results": {"notes": ["The second strongest line, at 205 cm⁻¹, is 90% as strong as the strongest, so a small error could make them change places.", "The Born charges, as means over directions and each element's atoms, are 2.51 for Sr, 4.83 for Fe, 7.41 for Nb and −2.88 for O. A line's dipole needn't follow from the mean Born charges, since their principal values run from −4.86 to −1.84 for O."]}, "run_times": {"this_property": ["r²SCAN+U finite-difference Γ-point phonons with their ground state (40 atoms, 32 k-points, spin-polarised): 19 min on 16 vCPUs (AMD EPYC).", "r²SCAN+U single point with Berry-phase polarisation, 31 runs (40 atoms, 45 k-points, spin-polarised): 27 s to 2.2 min each on 16 vCPUs, summing to 37 min.", "HSE06 single point (40 atoms, 12 k-points, spin-polarised): 55 s on 16 vCPUs (AMD EPYC).", "HSE06 DFPT permittivity and Born charges with their ground state (40 atoms, 12 k-points, further k-points of its own for the field's response, spin-polarised): 24 min on 32 vCPUs (Intel Xeon).", "Together these used 28 vCPU-hours."]}}